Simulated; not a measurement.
{"formula": "AlO(OH)", "space_group": "Pmn2_1", "property": "the elastic constants, and the bulk, shear and Young's moduli", "method": {"name": "small strains, starting from the crystal as relaxed in vdW-DF3-opt2", "program": "VASP 6.6.1", "run_in": "vdW-DF3-opt2", "as_run": ["VASP strained the relaxed crystal, in vdW-DF3-opt2."], "in_general": "The cell is strained slightly along each independent direction, its atoms are relaxed, and the elastic constants are read from the stresses, in the ground state's own method and magnetic order. The moduli are Hill's means for a dense polycrystal at 0 K. They say how a perfect crystal gives at first, and nothing of when it yields or breaks. Our DFT code, VASP or ABINIT gives the forces and stresses, and our own scripts fit the constants to them. Outside our DFT code they also relax the atoms, and they correct VASP's stress for its cutoff."}, "notes": ["VASP strained the relaxed crystal, in vdW-DF3-opt2."], "structure": {"cell": {"a": 2.848, "b": 4.227, "c": 4.732}, "sites": [["Al", "2a", 0, 0.227, 0], ["O", "2a", 0, 0.0029, 0.3433], ["O", "2a", 0, 0.4984, 0.6457], ["H", "2a", 0, 0.2986, 0.5154]], "relaxed_in": "vdW-DF3-opt2", "starting_structure": "a measured one from the Crystallography Open Database"}, "values": {"bulk_modulus_in_GPa": 170, "shear_modulus_in_GPa": 144, "Young's_modulus_in_GPa": 336}, "notes_on_the_results": {"notes": ["Elastic constants in GPa (atoms relaxed under strains of about 1%, x along a and y in the plane of a and b): C₁₁ = 410, C₁₂ = 72.3, C₁₃ = 93.5, C₂₂ = 343, C₂₃ = 51.1, C₃₃ = 355, C₄₄ = 172, C₅₅ = 127, C₆₆ = 128.", "A polycrystal, by Hill's mean: bulk modulus 170 GPa, shear modulus 144 GPa, Young's modulus 336 GPa, Poisson's ratio 0.17."]}, "run_times": {"this_calculation": ["The learned potential PET-OMat, finite-difference Hessian to precondition DFT's relaxation, 7 runs (8 atoms): 11 to 12 s each on 4 vCPUs (AMD EPYC), summing to 79 s.", "VASP, vdW-DF3-opt2 relaxation in a fixed cell for the elastic constants, 7 runs (8 atoms, 320 k-points): from 56 s (2 steps) to 94 s (3 steps) on 16 vCPUs, summing to 8.0 min.", "Together these used 2.2 vCPU-hours."]}}